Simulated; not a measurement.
{"formula": "FeI3Cl4", "space_group": "Imm2", "property": "magnetic ground state among collinear orders", "method": {"name": "r²SCAN+U+rVV10 (U = 2.5 eV on Fe)", "program": "dft", "known_error": "On oxides and halides with a U in our tests, it told rightly whether a magnet has a net moment or is an antiferromagnet in 158 of 184, missed measured ordered moments by 0.3 μB on average, and gave an order to 10 of 11 that really have none. Its competing phases and elements may have used any of our builds. Put on one zero, their energies agreed within 0.13 meV per atom in nine of ten, but about one magnetic run in fifty ended in another state."}, "notes": ["The moments are spins alone, and a site's is that within a sphere whose radius is about 0.4 of its atom's shortest bond.", "A label such as I1 counts that element's sites, in the structure's order.", "The values with spin–orbit coupling rest on a further run, with no atom moved and the spins started along c. All the others leave it out.", "In our tests on five chlorides and bromides, the gap in r²SCAN with a U was up to 1.5 eV too narrow."], "caution": "Some of these results are doubtful; see the notes after them.", "structure": {"cell": {"a": 8.727, "b": 10.801, "c": 6.164}, "sites": [["Fe", "2a", 0, 0, 0], ["I", "2b", 0, 0.5, 0.1055], ["I", "4d", 0, 0.31, 0.3979], ["Cl", "4c", 0.2024, 0, 0.2063], ["Cl", "4d", 0, 0.1715, 0.7957]], "relaxed_in": "r²SCAN+U+rVV10 (U = 2.5 eV on Fe)", "starting_structure": "a calculated one from the Alexandria database"}, "values": {"magnetic_order": "antiferromagnetic", "kind_of_order_is_decided_in_this_method": true, "net_moment_μB_per_formula_unit": 0.0, "site_moments_μB": {"Fe": [3.85, -3.85], "I1": [0.04, -0.04], "Cl1": [0.16, -0.16], "Cl2": [0.1, -0.1]}, "with_spin_orbit": {"sizes_of_spin_moments_μB": {"Fe": 3.85, "Cl": 0.13}}, "without_it_on_the_same_k_points": {"sizes_of_spin_moments_μB": {"Fe": 3.85, "Cl": 0.13}}, "list_of_orders": [{"order": "the ground state's order (spins opposed in none of the Fe–Fe pairs at 6.16 Å and all at 7.60 Å)", "energy_meV_per_magnetic_atom": -3.6}, {"order": "spins opposed in none of the Fe–Fe pairs at 6.16 Å and half at 7.60 Å", "energy_meV_per_magnetic_atom": -2.5}, {"order": "spins opposed in all of the Fe–Fe pairs at 6.16 Å and half at 7.60 Å", "energy_meV_per_magnetic_atom": -2.3}, {"order": "parallel spins", "energy_meV_per_magnetic_atom": 0}]}, "ground_state": {"method": "r²SCAN+U+rVV10", "program": "dft", "energy_above_hull_meV_per_atom": 113}, "notes_on_the_results": {"notes": ["By their coarse meshes of k-points, the list's energies can be several meV off.", "Spins are parallel out to 6.16 Å, and opposed in all of the Fe–Fe pairs at 7.60 Å and in none at 8.73 Å. The spins form alternating (010) layers, 5.4 Å apart. With its spins parallel, the net moment is 5.00 μB per formula unit, which counts the spin outside the spheres too.", "This is the lowest state found from nine collinear starts. The list's distances and energies, per Fe, are from rougher runs with fewer k-points, on the structure relaxed from parallel spins. With the full k-points, and relaxed only where that promised a gain, this state lies 2.9 meV per Fe below parallel spins. Relaxing this order promised next to no gain, so its structure is the one to which the parallel start relaxed. The list leaves out the state without moments, which lies at +3669."]}}